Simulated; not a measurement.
{"formula": "PtS2", "space_group": "Pbca", "property": "band gap under pressure", "method": {"name": "r²SCAN+rVV10, from cells of slightly less and more volume with the shape and atoms relaxed, at 0 K", "program": "dft", "known_error": "In our tests of r²SCAN on nine mostly stiff crystals without moments, the gap's dE/d ln V was on average 1.0 eV from the measured one and its dE/dP 7 meV per GPa, though a soft crystal's error per GPa can be many times that."}, "notes": ["Its molecules, chains or layers are only weakly bound to one another, so the modulus, and any slope per GPa, is rough.", "The slopes leave out spin–orbit coupling, which can change them.", "The remaining notes are on the crystal's structure and ground state.", "The gap in r²SCAN+rVV10 is typically 20 to 30% too narrow, by our tests."], "caution": "Some of these results are doubtful; see the notes after them.", "structure": {"cell": {"a": 5.435, "b": 5.52, "c": 7.985}, "sites": [["Pt", "4a", 0, 0, 0], ["S", "8c", 0.1072, 0.113, 0.4206]], "relaxed_in": "r²SCAN+rVV10", "starting_structure": "a calculated one from the Alexandria database"}, "values": {"gap_slope_with_pressure_meV_per_GPa": -128, "gap_slope_with_log_volume_eV": 4.26, "least_direct_gap_slope_with_log_volume_eV": 6.16, "hydrostatic_bulk_modulus_GPa": 33.3}, "ground_state": {"method": "r²SCAN+rVV10", "program": "dft", "energy_above_hull_meV_per_atom": 76, "band_gap_eV": 1.17, "band_gap_with_spin_orbit_eV": 1.12, "magnetic_order": "none"}, "notes_on_the_results": {"notes": ["With 2% less and more volume (steps of 0.02 in ln V), and the shape and atoms relaxed, the pressure changes by +0.74 and −0.59 GPa, which is a bulk modulus of 33.3 GPa. Each 1% of volume changes a by 0.05%, b by 0.06% and c by 0.89%.", "The r²SCAN+rVV10 gap changes by −89 meV when squeezed and by +81 meV when stretched, so dE/d ln V is 4.26 eV and dE/dP is −128.1 meV per GPa.", "The least direct gap changes by −129 meV when squeezed and by +117 meV when stretched, so its dE/d ln V is 6.16 eV and its dE/dP is −185.2 meV per GPa.", "Its elastic constants didn't settle whether the structure is mechanically stable, and these results are for it with its symmetry kept.", "The remaining notes are on the crystal's structure and ground state.", "The crystal lies 76 meV per atom above another structure of this formula, a measured one (COD 1541044) in space group P-3m1."]}, "run_times": {"this_property": ["r²SCAN+rVV10 relaxation in a fixed cell, 6 runs (12 atoms, 150 k-points): from 9 s (1 step) to 21 s (4 steps) on 16 vCPUs (Intel Xeon), summing to 86 s.", "r²SCAN+rVV10 single point with band energies, 3 runs (12 atoms, 36 k-points, bands at 42 k-points): 14 to 15 s each on 4 vCPUs (Intel Xeon), summing to 44 s.", "Together these used 26 vCPU-minutes."]}}